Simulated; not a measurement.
{"formula": "Zr12AgAl3", "space_group": "P4/mmm", "property": "electric field gradients and quadrupole couplings", "method": {"name": "r²SCAN", "program": "dft", "known_error": "In our tests on 74 crystals, 83 quadrupole couplings of various elements lay typically 10% from the measured ones, and within 25% four times in five, though small ones can be far off."}, "notes": ["The gradients are for atoms at rest. Vzz is the tensor's principal value of largest size. A coupling is the size of eQVzz/h, for the isotope's tabulated quadrupole moment Q (Stone, IAEA, INDC(NDS)-0833, 2021). A site's number counts its element's sites in the structure's order."], "structure": {"cell": {"a": 4.38, "c": 17.544}, "sites": [["Zr", "1a", 0, 0, 0], ["Zr", "1b", 0, 0, 0.5], ["Zr", "2g", 0, 0, 0.2507], ["Zr", "4i", 0, 0.5, 0.1277], ["Zr", "4i", 0, 0.5, 0.3758], ["Ag", "1c", 0.5, 0.5, 0], ["Al", "1d", 0.5, 0.5, 0.5], ["Al", "2h", 0.5, 0.5, 0.2495]], "relaxed_in": "r²SCAN", "starting_structure": "a calculated one from the Alexandria database"}, "values": {"sites": {"Zr1": {"Vzz_1e21_V_per_m2": 3.35, "asymmetry": 0.0, "isotope": "91Zr", "quadrupole_coupling_size_MHz": 14.2, "highest_NQR_line_MHz": 4.27}, "Zr2": {"Vzz_1e21_V_per_m2": 0.84, "asymmetry": 0.0, "isotope": "91Zr", "quadrupole_coupling_size_MHz": 3.57, "highest_NQR_line_MHz": 1.07}, "Zr3": {"Vzz_1e21_V_per_m2": 1.55, "asymmetry": 0.0, "isotope": "91Zr", "quadrupole_coupling_size_MHz": 6.61, "highest_NQR_line_MHz": 1.98}, "Zr4": {"Vzz_1e21_V_per_m2": 2.29, "asymmetry": 0.5, "isotope": "91Zr", "quadrupole_coupling_size_MHz": 9.76, "highest_NQR_line_MHz": 2.8}, "Zr5": {"Vzz_1e21_V_per_m2": 1.49, "asymmetry": 0.24, "isotope": "91Zr", "quadrupole_coupling_size_MHz": 6.32, "highest_NQR_line_MHz": 1.88}, "Ag": {"Vzz_1e21_V_per_m2": 0.31, "asymmetry": 0.0}, "Al1": {"Vzz_1e21_V_per_m2": -0.11, "asymmetry": 0.0, "Vzz_axis": "along c", "isotope": "27Al", "quadrupole_coupling_size_MHz": 0.398, "highest_NQR_line_MHz": 0.119}, "Al2": {"Vzz_1e21_V_per_m2": -0.14, "asymmetry": 0.0, "Vzz_axis": "along c", "isotope": "27Al", "quadrupole_coupling_size_MHz": 0.493, "highest_NQR_line_MHz": 0.148}}}, "ground_state": {"method": "r²SCAN", "program": "dft", "energy_above_hull_meV_per_atom": 26, "magnetic_order": "none"}, "notes_on_the_results": {"notes": ["By Löwdin's projections, Al1's p orbital along the axis of Vzz holds 0.87 electrons, and the two across it 0.86 each on average; Al2's p orbital along the axis of Vzz holds 0.89 electrons, and the two across it 0.87 each on average. These counts move charge from anions to cations, so they compare only between sites with like neighbours, and to about 0.03 electron. In our tests an imbalance of under 0.2 electron followed the gradient poorly.", "At Zr1, Zr2, Zr3, Zr4, Zr5 and Ag, a coarser mesh of k-points may change the gradient by up to a quarter, or by 0.04 × 10²¹ V/m² where it is small."]}, "run_times": {"this_property": ["r²SCAN single point with electric field gradients (16 atoms, 576 k-points): 10 s on 16 vCPUs (AMD EPYC).", "r²SCAN single point with electric field gradients (16 atoms, 256 k-points): 25 s on 4 vCPUs (Intel Xeon).", "r²SCAN single point (16 atoms, 676 k-points): 23 s on 16 vCPUs (AMD EPYC).", "Together these used 10 vCPU-minutes."]}}